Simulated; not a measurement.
{"formula": "C8H22N8NiO10", "space_group": "P-1", "property": "band gap", "method": {"name": "HSE06, without phonons or spin–orbit coupling", "program": "dft", "known_error": "In our tests on 44 magnetic insulators of 3d metals, HSE06 missed the measured gap, mostly an edge of absorption, by 0.7 eV on average, and was usually too wide."}, "notes": ["The least direct gap is taken within one spin.", "Excitations within a partly filled d shell can absorb light far below this gap.", "Coordinates of k are in the reciprocal axes of the conventional cell.", "The remaining notes are on the crystal's structure and ground state.", "r²SCAN+rVV10 can choose the wrong magnetic order, or give one to a crystal that really has none."], "caution": "The crystal's structure or ground state is in some doubt; see the notes after the results.", "values": {"band_gap_eV": 6.07, "gap_type": "between opposite spins", "valence_top_at": "zone-boundary point k = (−0.5, 0.5, 0.5)", "conduction_bottom_at": "Γ", "least_direct_gap_eV": 6.14, "least_direct_gap_at": "zone-boundary point k = (−0.5, 0.5, 0.5)"}, "structure": {"cell": {"a": 6.792, "b": 7.148, "c": 9.449, "alpha": 103.9, "beta": 102.96, "gamma": 111.9}, "sites": [["Ni", "1a", 0, 0, 0], ["C", "2i", 0.1179, 0.2598, 0.5621], ["C", "2i", 0.197, 0.7368, 0.1198], ["C", "2i", 0.2493, 0.7877, 0.8586], ["C", "2i", 0.3057, 0.7209, 0.9971], ["O", "2i", 0.1068, 0.8624, 0.1438], ["O", "2i", 0.1268, 0.8843, 0.8468], ["O", "2i", 0.2117, 0.6254, 0.2029], ["O", "2i", 0.2931, 0.2859, 0.1054], ["O", "2i", 0.3343, 0.7454, 0.7573], ["N", "2i", 0.0807, 0.7379, 0.4622], ["N", "2i", 0.2143, 0.2752, 0.4521], ["N", "2i", 0.2283, 0.2502, 0.6933], ["N", "2i", 0.3997, 0.2274, 0.4649], ["H", "2i", 0.136, 0.7074, 0.3705], ["H", "2i", 0.1069, 0.2373, 0.3428], ["H", "2i", 0.1642, 0.7382, 0.5668], ["H", "2i", 0.143, 0.2066, 0.7648], ["H", "2i", 0.2845, 0.5561, 0.9527], ["H", "2i", 0.2777, 0.4169, 0.151], ["H", "2i", 0.3673, 0.2281, 0.6939], ["H", "2i", 0.3509, 0.0908, 0.3733], ["H", "2i", 0.4344, 0.2941, 0.1695], ["H", "2i", 0.4888, 0.8166, 0.0588], ["H", "2i", 0.526, 0.3491, 0.4537]], "relaxed_in": "r²SCAN+rVV10", "starting_structure": "a measured one from the Crystallography Open Database"}, "ground_state": {"method": "r²SCAN+rVV10", "program": "dft", "energy_above_hull_meV_per_atom": 110, "band_gap_eV": 3.62, "magnetic_order": "ferromagnetic", "kind_of_order_is_decided_in_this_method": false}, "notes_on_the_results": {"notes": ["The valence top is in the majority spin, and the conduction bottom in the other.", "The remaining notes are on the crystal's structure and ground state.", "The magnetic order is undecided, since the lowest states are too close to rank with confidence."]}, "run_times": {"this_property": ["HSE06 single point with band energies (49 atoms, 18 k-points, bands at 6 k-points, spin-polarised): 48 s on 16 vCPUs (AMD EPYC)."]}}